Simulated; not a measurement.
{"compound": "Ga(C5H7O3)3", "formula": "C15H21GaO9", "g_per_mol": 415.0, "ligands_with_charges_guessed_from_their_bond_lengths": {"C5H7O3": "COC(=O)C=C(C)[O-], bound by 2 O in the start"}, "crystal": "This packing is hypothetical. The start is the measured structure of Al(C5H7O3)3 (at 293 K, Neelgund et al., 2009, doi:10.1107/S1600536809049812; COD 2224525), with its Al replaced by Ga. A real crystal of the compound, if there is one, may pack or join in another way, which would probably make it less volatile. As it's used here, it's in P-1 and is made of molecules, with 2 C15H21GaO9 in a primitive cell.", "method": "Plane-wave PAW DFT in VASP 6.6.1, at 520 eV, without spin–orbit coupling. rev-vdW-DF2 relaxed the crystal, with its cell and in its starting symmetry unless a mode at Γ proved clearly unstable, and the free molecule. r²SCAN-D4, r²SCAN+rVV10 and, in all but the dearest crystals, PBE0-D4 are single points on those structures. The compound is taken to stay this crystal and to evaporate whole: melting, other crystal forms, the loss of a ligand and decomposition weren't calculated, so a value doesn't show that it can be sublimed. Each molecule is in a cube that keeps it over 9 Å from its images, with a dipole correction. The crystal's k-mesh is 3×2×1 for its energies, in a primitive cell of 6.3×10.0×14.7 Å. PBE0's exact exchange is cut off at 7 Å in both phases. No larger or smaller molecule was tried in the vapour. Every method shares rev-vdW-DF2's harmonic vibrations. The crystal has no thermal expansion or disorder, which overstates the entropy of sublimation and the pressure. The gas is ideal, with one conformer and any mirror image. Above its melting point the real pressure is the liquid's, which is lower. The vibrations come from finite differences, of 0.007 Å in the gas and 0.007 Å in the crystal, in a cell of 184 atoms at one k-point, with Phonopy and no dipole–dipole correction. Imaginary modes count as real, and none as under 8 cm⁻¹. By our own approximation, each group that can turn has a weak further spring, so that its entropy tends to a free rotor's and doesn't grow without limit.", "known_errors": ["In a check against measurements, rev-vdW-DF2 met our marks for enthalpies and temperatures, but missed our mark for changes between like compounds. They're mostly halides, carbonyls, cyclopentadienyls and β-diketonates, with no amide or alkoxide. Some vibrations, single points and gases' shapes were redone after its first scores.", "On 69 measured crystals the enthalpy's mean error was 13% in rev-vdW-DF2, 13% in r²SCAN-D4, 19% in r²SCAN+rVV10 and 11% in PBE0-D4, with biases of +8%, +3%, +17% and +3%. Part of that is the measurements', as two of one compound differ by 13% on average, in the 39 that have several. In rev-vdW-DF2 the change between 92 like pairs was off by 14 kJ/mol (81% of its mean size), with the right sign in 40 of the 53 changes of 10 kJ/mol or more.", "On 29, the kelvins at which a measured pressure is reached were off by 8%, 12%, 8% and 12%, in that order of methods, and the pressures by a mean 1.0, 1.6, 1.0 and 1.7 powers of ten. For the 16 metal-organics, hypothetical packings included, log10 of the calculated pressure over the measured one averaged +1.2, +1.9, +0.1 and +2.4, and 9 M(acac)3's entropies of sublimation were 12 to 20% too high, which r²SCAN+rVV10's high enthalpies offset.", "Hypothetical packings were off by 24% in 25 enthalpies and 15% in 6 temperatures, in rev-vdW-DF2. The worst temperature, ZrBr4's, was off by -44%.", "A second DFT program, our DFT code, repeated 44 early crystals' static energies on the same structures. It differed by a mean 1.5% in r²SCAN+rVV10, but was always lower in rev-vdW-DF2: by 4 to 7% for compounds with carbon, and by up to 18% for halides.", "In small crystals, 680 eV (six tested) or finer grids (five) moved the static energies by 0.6% at most. Another 3 Å on the least vacuum and the mesh's least repeat (eleven) moved them by up to 0.3%, or 2% in SbI3. A larger cell for the vibrations moved six crystals' entropies by up to 1.6%, and their lowest optical modes by up to 7%, but in 39 whose first cell had forces of over 0.04 eV/Å it moved the entropy by up to 6%, and in 17 of those a low mode by 10 to 58%. ", "For a random 30 early molecules of over 35 atoms, a longer search of the gas's shapes, from another seed, gained at most 0.6 kJ/mol (0.3% of the static energy). "], "spin": {"net_unpaired_electrons": "0", "about": "No other spin of the crystal's own molecule was calculated."}, "sublimation": [{"change": "Ga(C5H7O3)3, crystal → Ga(C5H7O3)3, gas", "static_energy_kJ_per_mol": {"rev-vdW-DF2": 144.3, "r²SCAN-D4": 135.7, "r²SCAN+rVV10": 151.2, "PBE0-D4": 133.0, "range": "18.2 kJ/mol, 13% of their mean size"}, "enthalpy_at_298_K_kJ_per_mol": {"rev-vdW-DF2": 139.4, "r²SCAN-D4": 130.9, "r²SCAN+rVV10": 146.3, "PBE0-D4": 128.1, "range": "18.2 kJ/mol, 13% of their mean size"}, "entropy_at_298_K_and_1_bar_J_per_mol_K": 294, "zero_point_change_kJ_per_mol": -5.5}], "vapour_pressure_over_the_crystal": {"°C": [25, 75, 125, 175], "log10_Pa": {"r²SCAN-D4": [-2.6, 0.7, 3.1, 5.0], "r²SCAN+rVV10": [-5.3, -1.6, 1.1, 3.2], "PBE0-D4": [-2.1, 1.1, 3.5, 5.3]}, "K_at_which_it_is_133_Pa_(1_Torr)": {"rev-vdW-DF2": 401, "r²SCAN-D4": 376, "r²SCAN+rVV10": 421, "PBE0-D4": 368, "range": "53 K, 14% of their mean size"}}, "parts_of_the_first_static_energy_kJ_per_mol": {"parting_the_rigid_molecules_in_rev-vdW-DF2": 151.0, "their_relaxing_in_the_gas_in_rev-vdW-DF2": -6.7, "the_D4_term_of_r²SCAN-D4": 79.0, "the_D4_term_of_PBE0-D4": 131.3}, "in_rev-vdW-DF2": {"mean_bonds_Å": {"relaxed_crystal": {"Ga–O": 1.979}, "gas": {"Ga–O": 1.98}}, "crystal": {"density_g_per_cm3": 1.518, "short_contacts_between_molecules_Å": {"O···H": 2.37, "H···H": 2.28, "C···H": 2.87, "Ga···C": 4.36}, "lowest_optical_modes_at_Γ_cm-1": "27 33 38 44 46 52 53 60 60 64 69 71", "space_group": "P-1", "hall_symbol": "-P 1", "cell_Å_and_degrees": [6.272, 10.044, 14.665, 91.072, 93.1, 100.089], "fractional_sites": "Ga 0.6122 0.3584 0.2601; O 0.0766 0.7076 0.2875; O 0.7892 0.0580 0.4217; O 0.9117 0.1969 0.0503; O 0.8567 0.5072 0.2996; O 0.7729 0.2297 0.3265; O 0.7850 0.3289 0.1527; O 0.4645 0.4826 0.1905; O 0.4601 0.3871 0.3692; O 0.3833 0.2057 0.2201; C 0.8904 0.6222 0.2634; C 0.6958 0.1632 0.3938; C 0.7610 0.2161 0.1092; C 0.7516 0.6743 0.1991; C 0.5225 0.1880 0.4456; C 0.5874 0.1059 0.1130; C 0.5505 0.6031 0.1667; C 0.4194 0.2987 0.4325; C 0.4080 0.1079 0.1648; C 0.2284 0.6569 0.3506; C 0.9533 0.0202 0.3650; C 0.0951 0.3062 0.0446; C 0.4130 0.6652 0.0982; C 0.2503 0.3261 0.4957; C 0.2236 0.9897 0.1588; H 0.8081 0.7752 0.1743; H 0.4727 0.1187 0.4998; H 0.5926 0.0173 0.0696; H 0.3759 0.7342 0.3527; H 0.2607 0.5588 0.3263; H 0.1636 0.6472 0.4188; H 0.8731 0.9658 0.3031; H 0.0366 0.9535 0.4069; H 0.0678 0.1093 0.3456; H 0.2141 0.2615 0.0078; H 0.1620 0.3434 0.1128; H 0.0452 0.3890 0.0052; H 0.2504 0.6627 0.1239; H 0.3923 0.6046 0.0337; H 0.4841 0.7701 0.0839; H 0.1074 0.3467 0.4549; H 0.3146 0.4178 0.5383; H 0.2025 0.2414 0.5410; H 0.2332 0.9270 0.2194; H 0.2240 0.9258 0.0973; H 0.0691 0.0275 0.1589"}, "gas": {"Ga(C5H7O3)3": {"search": "The learned potential OrbMol-v2 relaxed 32 shaken starts, with any groups turned, and no other isomer tried. DFT relaxed the shape that it has in the crystal's start, and the potential's lowest. They ended within 0.3 kJ/mol.", "ligand_atoms_at_bonding_distance": "Ga has 6 O", "dipole_D": 2.7, "symmetry_within_0.3_Å": {"symmetry_number": 1, "is_chiral": true}, "lowest_modes_cm-1": "9 14 30 36 38 39 86 87 88 116 118 118", "structure_Å": "Ga -0.107 0.187 0.382; O 3.114 -2.229 1.424; O -2.637 -2.101 -1.993; O 1.603 1.790 -3.061; O 1.225 -1.282 0.657; O -0.928 -0.997 -1.035; O 1.116 0.816 -1.093; O 0.787 1.340 1.662; O -1.282 -0.552 1.746; O -1.419 1.570 -0.057; C 2.267 -1.172 1.374; C -2.061 -1.553 -0.895; C 0.743 1.583 -2.032; C 2.664 -0.063 2.151; C -2.811 -1.686 0.294; C -0.481 2.279 -2.141; C 1.912 1.104 2.258; C -2.378 -1.206 1.527; C -1.465 2.251 -1.156; C 2.736 -3.382 0.642; C -1.906 -1.954 -3.230; C 2.863 1.091 -2.982; C 2.397 2.229 3.132; C -3.216 -1.440 2.755; C -2.716 3.072 -1.326; H 3.597 -0.150 2.703; H -3.762 -2.209 0.226; H -0.626 2.895 -3.026; H 3.538 -4.110 0.802; H 2.657 -3.118 -0.422; H 1.773 -3.783 0.985; H -1.746 -0.891 -3.460; H -2.537 -2.426 -3.991; H -0.932 -2.459 -3.166; H 3.400 1.369 -3.895; H 2.699 0.005 -2.942; H 3.424 1.403 -2.091; H 1.636 2.445 3.897; H 2.509 3.139 2.524; H 3.351 1.996 3.622; H -3.507 -0.467 3.183; H -2.610 -1.957 3.514; H -4.117 -2.029 2.542; H -3.592 2.406 -1.301; H -2.718 3.645 -2.262; H -2.813 3.762 -0.474"}}}, "doubts": ["Some of these results are doubtful; see the notes after them."], "notes_on_the_results": {"doubts": ["Free Ga(C5H7O3)3 has 2 modes under 15 cm⁻¹ in size. Unless it's only a group's turning, such a mode swings too far in the harmonic model, and each may overstate the pressure two to four times."]}, "run_times": ["r²SCAN single point on a molecule, to choose its spin, in VASP (46 atoms): 77 s on 16 vCPUs (AMD EPYC).", "rev-vdW-DF2 relaxation of a crystal and its cell in VASP (92 atoms): 1,277 s on 16 vCPUs (AMD EPYC).", "rev-vdW-DF2 force constants of a crystal by finite differences in VASP, 5 runs (184 atoms): 5,523 to 6,053 s each on 16 vCPUs (AMD EPYC, Intel Xeon).", "phonons and free energies from the force constants, in Phonopy (92 atoms): 4 s on 4 vCPUs (Intel Xeon).", "single points on a crystal, up to r²SCAN+rVV10, in VASP (92 atoms): 452 s on 16 vCPUs (AMD EPYC).", "single points on a crystal, up to PBE0, in VASP (92 atoms): 3,360 s on 16 vCPUs (AMD EPYC).", "rev-vdW-DF2 single point on a molecule in its crystal's shape, in VASP (46 atoms): 157 s on 16 vCPUs (AMD EPYC).", "a search of a molecule's shapes, with the learned potential OrbMol-v2 (46 atoms): 124 s on 8 vCPUs (AMD EPYC).", "rev-vdW-DF2 relaxation of a molecule in VASP, 2 runs (46 atoms): 1,537 to 1,548 s each on 16 vCPUs (AMD EPYC).", "rev-vdW-DF2 force constants of a molecule by finite differences in VASP, 7 runs (46 atoms): 2,292 to 3,681 s each on 16 vCPUs (AMD EPYC, Intel Xeon).", "single points on a molecule, up to r²SCAN+rVV10, in VASP (46 atoms): 570 s on 16 vCPUs (AMD EPYC).", "single points on a molecule, up to PBE0, in VASP (46 atoms): 715 s on 16 vCPUs (Intel Xeon)."]}